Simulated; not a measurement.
{"formula": "VIrPtZn", "space_group": "P4mm", "property": "electric field gradients and quadrupole couplings", "method": {"name": "r²SCAN", "program": "dft", "known_error": "These runs use the DFT code's usual PAW data, as the ground state did."}, "notes": ["The gradients are for atoms at rest. Vzz is the tensor's principal value of largest size. A coupling is the size of eQVzz/h, for the isotope's tabulated quadrupole moment Q (Stone, IAEA, INDC(NDS)-0833, 2021).", "Spin–orbit coupling is left out, which can move the gradients at and beside Ir and Pt. In our tests it moved some heavy elements' by next to nothing, and Bi's in Bi₂Se₃ by over half.", "We haven't compared a gradient at Pt with measurement, so the known error doesn't cover it.", "The gradients are those of the magnetic state, whose order, uneven filling of the orbitals or slight distortion can give a site a gradient or an asymmetry that the structure's symmetry forbids. Where it makes a site's atoms differ, the largest is given. An NQR line leaves out the hyperfine field of that order, which would split it.", "The remaining notes are on the crystal's structure and ground state.", "r²SCAN can give a metal moments that are too large, or that the real one lacks, and can choose the wrong order."], "caution": "Some of these results are doubtful; see the notes after them.", "structure": {"cell": {"a": 2.808, "c": 7.106}, "sites": [["V", "1a", 0, 0, 0], ["Ir", "1b", 0.5, 0.5, 0.2287], ["Pt", "1b", 0.5, 0.5, 0.7385], ["Zn", "1a", 0, 0, 0.4825]], "relaxed_in": "r²SCAN", "starting_structure": "a calculated one from the Alexandria database"}, "values": {"sites": {"V": {"Vzz_1e21_V_per_m2": 0.8, "asymmetry": 0.0, "isotope": "51V", "quadrupole_coupling_size_MHz": 1.01, "highest_NQR_line_MHz": 0.217}, "Ir": {"Vzz_1e21_V_per_m2": 18.1, "asymmetry": 0.0, "Vzz_axis": "along c", "isotope": "191Ir", "quadrupole_coupling_size_MHz": 358, "highest_NQR_line_MHz": 179}, "Pt": {"Vzz_1e21_V_per_m2": 12.4, "asymmetry": 0.0}, "Zn": {"Vzz_1e21_V_per_m2": -0.72, "asymmetry": 0.0, "isotope": "67Zn", "quadrupole_coupling_size_MHz": 2.12, "highest_NQR_line_MHz": 0.637}}}, "ground_state": {"method": "r²SCAN", "program": "dft", "energy_above_hull_meV_per_atom": 47, "magnetic_order": "antiferromagnetic"}, "notes_on_the_results": {"notes": ["By Löwdin's projections in the DFT code, Ir's d orbitals hold 8.13 electrons, and dxy + dx²−y² − (dxz + dyz)/2 − dz² is −0.08, with z along the axis of Vzz. These counts move charge from anions to cations, so they compare only between sites with like neighbours, and to about 0.03 electron. A positive imbalance makes Vzz more positive, but uneven p orbitals, which aren't counted, often outweigh it.", "The gradient at Pt is what is left of large parts that cancel.", "The gradient at Ir is less sure than the known error says.", "At V, Pt and Zn, a coarser mesh of k-points may change the gradient by up to a quarter, or by 0.04 × 10²¹ V/m² where it is small."]}, "run_times": {"this_property": ["r²SCAN single point with electric field gradients (8 atoms, 3,528 k-points, spin-polarised): 2.0 min on 16 vCPUs (Intel Xeon).", "r²SCAN single point with electric field gradients on a coarser k-mesh as a check (8 atoms, 1,734 k-points, spin-polarised): 4.0 min on 4 vCPUs (Intel Xeon).", "r²SCAN single point (8 atoms, 2,304 k-points, spin-polarised): 96 s on 16 vCPUs (AMD EPYC).", "Together these used 75 vCPU-minutes."]}}